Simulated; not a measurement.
{"fragment": "CH3", "formula": "CH3", "covered_by": "dmap*, 4 in the cell, or 2.2 a nm²", "abbreviations": {"dmap": "1-dimethylamino-2-propoxide, C5H12NO"}, "face": "θ-CuAl₂(001)", "about": "Part of a network of reactions for the thermal atomic layer deposition of CuAl2 on itself. The slab was cut from the crystal at rev-vdW-DF2's lattice (a = 6.044, c = 4.870 Å), and is 7.1 Å thick, with its lowest 55% of atoms held and Al outermost. In rev-vdW-DF2 it had the lowest surface energy of 29 endings of 9 low-index faces that aren't polar, each in its smallest cell, at chemical potentials midway between those of the film's equilibria with its two neighbouring solids. In rev-vdW-DF2's tests of this slab with Cl, CO and an adatom, a finer k-mesh than the energies' moved an energy of adsorption by up to 0.07 eV (5.8%), a wider cell (where the site was the same) by 0.02 eV (1.8%), and more held layers by 0.10 eV (8.0%), where the percentages are of those energies' mean size. The film is taken to be this form of the crystal, though it may grow in another, or be amorphous.", "method": "Plane-wave PAW DFT in our DFT code. rev-vdW-DF2 made the structures and vibrations, from starts that learned potentials proposed, and r²SCAN+rVV10, optB88-vdW and RPBE are single points on those structures. optB88-vdW is close kin to rev-vdW-DF2, so their agreement shows little. RPBE has no dispersion, so it binds large fragments too weakly, to the slab and to each other. A star marks what is adsorbed. Energies are electronic, with no zero-point energy unless they say so. PET-MAD ran with D3 dispersion. The slab is Al80Cu30, with its lowest 60 atoms held, in a cell of 1.83 nm² by 27.5 Å, with a dipole correction. Its k-mesh is 2×2 shifted for structures and 3×3 for energies, which are extrapolated from a Gaussian smearing of 0.2 eV. Each energy had a search for lower electronic states. rev-vdW-DF2's also tested for a magnet, and the other methods have spin only where it found one. In a bond or a structure the slab's atoms are marked (s) and the layer's (l), and z is from the slab's highest atom under the layer alone. Atoms count as bonded within 1.22 times the sum of their covalent radii plus 0.1 Å, and hollows of different stacking aren't told apart. Wavenumbers are with the slab held still, so by the reduced mass the stretch of a bond to one of its atoms is too low, by up to about half where that atom is much the lighter. The layer is held still too, so the stretch of a heavy atom's bond to one of its light atoms can be several times too low. The layer's copies are spectators, and whatever the equation names is added to them. Every structure has that same count, which stay whole on the slab but are arranged anew, and its energy is taken against the layer alone, as its own search arranged it, which needn't be the lowest way. What is added can squeeze the spectators into the rest of a small cell, which can cost more than on a wide face at this coverage. Only a metal atom that is added, bare or in a complex, may bond to spectators, and not if one of its ligands is their like. Any other bond to one counts as another species, and so as another step. Whether such a layer would form, or last at a process's temperature, isn't tested here.", "the_layer_alone_in_rev-vdW-DF2": {"copies_by_their_bonds": {"N to 1 Al; O to 2 Al": 2, "O to 2 Al": 1, "N to 1 Al; O to 1 Al": 1}, "it_rebuilds_the_face": "It moves atoms of the slab by up to about 0.8 Å."}, "known_errors": ["Against 9 binding energies of H, O and small molecules on Ru, Rh and Ir, derived from measurements, the mean absolute error was 0.33 eV (29% of the mean size) in rev-vdW-DF2, 0.49 (43%) in r²SCAN+rVV10, 0.33 (29%) in optB88-vdW and 0.29 (25%) in RPBE. In rev-vdW-DF2, all of them were too strong. RPBE's error is mostly that of NH₃ and two alkanes, which it binds too weakly or not at all. In rev-vdW-DF2, 7 differences between them of over 0.2 eV (0.61 on average) were 25% off, and 100% had the right sign. So rev-vdW-DF2 missed our pass mark (0.2 eV and 25%, with differences under 50% off and 85% right in sign). Trends between faces are barely tested. No measured case had a halogen, a precursor or a large ligand, or was on Mo or a compound.", "That check is of clean faces. Among spectators only two values were checked, water's binding among O on Ru and CO's barrier to burning among O on Rh (with 0.44 of a layer, against the measured 0.5), and the mean absolute error was 0.18 eV (20% of the mean size) in rev-vdW-DF2, 0.33 (37%) in r²SCAN+rVV10, 0.18 (21%) in optB88-vdW and 0.27 (30%) in RPBE. These are too few for a pass.", "A lower arrangement may exist. A fragment that is no step's reactant has seldom had such a start.", "Of 161 random states and tops on covered faces, a search twice as long from another seed found one lower by over 0.1 eV for 29 (18%), by 1.12 eV at most, and only a higher one for 25. It found one for 1 of the 2 that had none.", "In 14 random cases with no spin in the narrower cells, VASP's r²SCAN+rVV10 gave the saddles' heights over their two ends within 0.008 eV of this program's on average (1.0% of their mean size), and 0.04 eV at worst."], "search": "The learned potential PET-MAD relaxed 122 starts, and then 96 changes to the lowest. Some were set aside, as a spectator broke up (14 starts). Another learned potential relaxed the lowest again. DFT relaxed 4 of the proposed structures.", "reaction": "CH3(g) → CH3*", "its_energy_eV": {"covered": {"rev-vdW-DF2": -2.18, "r²SCAN+rVV10": -2.03, "optB88-vdW": -2.25, "RPBE": -1.52, "range": "0.73 eV, 37% of their mean size (0.22 eV without RPBE)", "signs": "agree"}, "clean": {"rev-vdW-DF2": -2.27, "r²SCAN+rVV10": -2.11, "optB88-vdW": -2.3, "RPBE": -1.95}}, "rise_from_the_clean_face_eV": {"rev-vdW-DF2": 0.09, "r²SCAN+rVV10": 0.07, "optB88-vdW": 0.05, "RPBE": 0.43, "range": "0.38 eV, 238% of their mean size (0.04 eV without RPBE)", "signs": "agree"}, "in_rev-vdW-DF2": {"bonded": "C to 1 Al", "bonded_on_the_clean_face": "C to 1 Al", "bonds_to_the_slab_Å": {"C1–Al(s)": [2.04]}, "own_bonds_Å": {"C1–H2": 1.1, "C1–H3": 1.1, "C1–H4": 1.1}, "bader_charge_e": -0.76, "bader_charges_e": {"C1": -0.65, "H2": -0.04, "H3": -0.03, "H4": -0.04}, "work_function_eV": {"the_layer_alone": 2.15, "with_it": 2.25}, "to_the_nearest_spectators_Å": ["H4–H(l) 2.14", "H4–H(l) 2.19", "H2–H(l) 2.34"], "structure_Å": "C1 0.00 0.00 2.07; H2 0.50 0.85 2.56; H3 -1.06 0.01 2.38; H4 0.45 -0.92 2.48; Al(s) 0.16 0.16 0.05; H(l) -1.03 -2.43 2.22; H(l) 2.37 -1.98 2.43; H(l) 2.32 2.30 2.86"}, "notes": ["Some of the clean face's values are from a cell of another width."], "notes_on_the_results": {"doubts": ["CH3*, with the layer, moves an atom of the slab by about 0.85 Å, so it doesn't simply lie on the face as that was cut."]}, "run_times": ["a search for a fragment's layers with the learned potential PET-MAD (300 atoms): 11,188 s on 16 vCPUs (AMD EPYC).", "anneals by molecular dynamics, and relaxations with a learned potential, and not DFT (186 atoms): 157 s on one shared H100.", "relaxations with a learned potential, and not DFT, 2 runs (186 to 190 atoms): 2 s each on one shared H100.", "rev-vdW-DF2 relaxation of a slab in our DFT code, 9 runs (186 to 190 atoms): 207 to 532 s each on 16 vCPUs (AMD EPYC, Intel Xeon).", "rev-vdW-DF2 single point on a slab in our DFT code, with a search for lower electronic states, 3 runs (186 to 190 atoms): 115 to 417 s each on 16 vCPUs (AMD EPYC, Intel Xeon).", "a search for a fragment's poses with the learned potential PET-MAD (114 atoms): 247 s on 16 vCPUs (Intel Xeon).", "a search for a fragment's poses among spectators with the learned potential PET-MAD (190 atoms): 1,792 s on 16 vCPUs (AMD EPYC).", "r²SCAN+rVV10 single point on a slab in our DFT code, with a search for lower electronic states, 2 runs (186 to 190 atoms): 252 to 424 s each on 16 vCPUs (AMD EPYC, Intel Xeon).", "optB88-vdW single point on a slab in our DFT code, with a search for lower electronic states, 2 runs (186 to 190 atoms): 106 to 210 s each on 16 vCPUs (AMD EPYC, Intel Xeon).", "RPBE single point on a slab in our DFT code, with a search for lower electronic states, 2 runs (186 to 190 atoms): 84 to 87 s each on 16 vCPUs (AMD EPYC).", "rev-vdW-DF2 force constants of an adsorbate by finite differences in our DFT code (190 atoms): 1,470 s on 16 vCPUs (Intel Xeon)."]}